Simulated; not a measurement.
{"formula": "Sc3CrC4", "space_group": "Immm", "property": "plasma frequency and Fermi velocity", "method": {"name": "r²SCAN", "program": "The DFT code and BoltzTraP2 26.3.1", "known_error": "In our tests on 28 metals, its plasma frequencies missed the measured ones by 13% in the median and were mostly too high, most of all in the magnets Fe and FeSn, at 1.7 and 2.6 times the measured."}, "notes": ["BoltzTraP2 interpolated the bands from 349 irreducible k-points. The sums over the Fermi surface are at 300 K, without spin–orbit coupling. The plasma frequency is Drude's, unscreened. All electrons are taken to have one mean free path λ, which isn't calculated. Correlations that make electrons heavier are left out.", "These are the figures of the magnetic order that is given, and can change much with that order.", "The remaining notes are on the crystal's structure and ground state.", "r²SCAN can give a metal moments that are too large, or that the real one lacks, and can choose the wrong order."], "values": {"plasma_frequency_eV": 1.23, "rms_fermi_velocity_1e5_m_per_s": 3.07, "resistivity_times_mean_free_path_1e-16_ohm_m2": 122, "lowest_plasma_frequency_eV": 1.09, "highest_plasma_frequency_eV": 1.45, "resistivity_times_mean_free_path_along_best_axis_1e-16_ohm_m2": 103, "resistivity_times_mean_free_path_along_worst_axis_1e-16_ohm_m2": 136}, "structure": {"cell": {"a": 3.408, "b": 4.453, "c": 12.168}, "sites": [["Sc", "2a", 0, 0, 0], ["Sc", "4j", 0.5, 0, 0.3089], ["Cr", "2c", 0.5, 0.5, 0], ["C", "8l", 0, 0.3366, 0.3741]], "relaxed_in": "r²SCAN", "starting_structure": "a calculated one, made by putting other elements into a structure from the Materials Project or the Crystallography Open Database and relaxing it with the learned potential PET-OMat"}, "ground_state": {"method": "r²SCAN", "program": "dft", "energy_above_hull_meV_per_atom": 0, "magnetic_order": "antiferromagnetic"}, "notes_on_the_results": {"notes": ["The plasma frequency is 1.45 eV along b, 1.11 along a and 1.09 along c, with a root mean square of 1.23. On their own k-mesh, these sums have 0.071 states per eV and atom at the Fermi level.", "The resistivity times λ is 103 × 10⁻¹⁶ Ω m² along b, 131 along c and 136 along a, with a harmonic mean of 122."]}, "run_times": {"this_property": ["r²SCAN single point with band energies, 3 runs (16 atoms, 576 k-points, spin-polarised): from 37 s (bands at 121 k-points) to 43 s (bands at 320 k-points) on 16 vCPUs (AMD EPYC), summing to 2.0 min.", "BoltzTraP2, band interpolation and Boltzmann transport, 2 runs (16 atoms, 8 bands): 3 s (121 irreducible k-points) and 3 s (349 irreducible k-points) on 4 vCPUs (AMD EPYC).", "Together these used 33 vCPU-minutes."]}}